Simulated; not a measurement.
{"formula": "Ti4InC2S", "space_group": "P-6m2", "property": "orbital make-up of the electronic states", "method": {"name": "r²SCAN, with Löwdin's projections of the states", "program": "our DFT code", "known_error": "In our tests on 61 crystals, our DFT code and VASP agreed within 0.05 eV on a centre and 1 point on a share nine times in ten, but another choice of orbitals often changes a share by 10 to 60% of itself, and typically moves a centre by 0.1 eV, or by 0.3 for an early metal's d and 0.7 for a metal's p."}, "notes": ["Our DFT code projects the states on free atoms' orbitals, made orthogonal by Löwdin's method, and our own script averages over energy, so counts and shares are approximate.", "A shell's centre is the mean energy of the middle 80% of its filled states, over all its element's atoms, and its marks are the means around their 10% and 90% points. Its count includes its share of the bonds, so a formally empty shell has one too.", "Energies are from the Fermi level, and states are counted down to −17 eV. A shell may have gaps between its marks, so its centre is a mean and needn't be a level. Weight in a distant band can pull a mark far out, and the centre too.", "Densities of states are of both spins, and are converged to about 5%, except beside narrow peaks and in dips. Those at the Fermi level are averaged over about 0.1 eV, so beside a steep edge they take in its tail.", "The rest of the states lies in shells that aren't named, such as most elements' outer s, or in no orbital, as between the atoms. Most metals' empty p shells aren't projected on, so their neighbours' counts and shares take in part of that weight.", "These states are calculated without spin–orbit coupling, which would split In 5p."], "structure": {"cell": {"a": 3.166, "c": 12.671}, "sites": [["Ti", "2g", 0, 0, 0.3659], ["Ti", "2h", "1/3", "2/3", 0.1902], ["In", "1a", 0, 0, 0], ["C", "2i", "2/3", "1/3", 0.2754], ["S", "1d", "1/3", "2/3", 0.5]], "relaxed_in": "r²SCAN", "starting_structure": "a calculated one from the Open Quantum Materials Database"}, "values": {"filled_shells": {"Ti 3d": {"electrons_per_atom": 2.8, "centre_eV": -2.66, "lower_mark_eV": -7.3, "upper_mark_eV": -0.5}, "In 5s": {"electrons_per_atom": 1.2, "centre_eV": -5.41, "lower_mark_eV": -8.4, "upper_mark_eV": -2.0}, "In 5p": {"electrons_per_atom": 2.3, "centre_eV": -2.75, "lower_mark_eV": -7.0, "upper_mark_eV": -0.9}, "C 2p": {"electrons_per_atom": 3.4, "centre_eV": -3.54, "lower_mark_eV": -4.9, "upper_mark_eV": -2.6}, "S 3p": {"electrons_per_atom": 4.6, "centre_eV": -5.1, "lower_mark_eV": -7.0, "upper_mark_eV": -2.7}}, "states_at_the_fermi_level_per_eV_per_atom": 0.26, "mean_states_per_eV_per_atom_in_ranges_from_the_fermi_level": {"−1.5 to 0 eV": 0.47, "−0.3 to 0 eV": 0.3, "0 to 0.3 eV": 0.26, "0 to 1.5 eV": 0.51}, "shares_at_the_fermi_level_percent": {"Ti 3d": 87, "In 5p": 5, "C 2p": 2, "In 5s": 1, "S 3p": 1, "the rest": 4}, "states_at_the_fermi_level_per_eV_per_atom_of_its_element": {"Ti 3d": 0.45, "In 5s": 0.028, "In 5p": 0.11, "C 2p": 0.019, "S 3p": 0.022}}, "ground_state": {"method": "r²SCAN", "program": "our DFT code", "energy_above_hull_meV_per_atom": 0, "magnetic_order": "none"}, "notes_on_the_results": {"notes": ["Within 1.5 eV of the Fermi level the density of states, per eV and atom and averaged over about 0.1 eV, is highest (0.76) at the upper end of that range. Within 1.5 eV of the Fermi level it is lowest (0.24) at +0.10 eV."]}, "run_times": {"this_property": ["Our DFT code, r²SCAN single point with density of states (8 atoms, 507 k-points, 3,456-point k-mesh for the density of states): 55 s on 4 vCPUs (AMD EPYC)."]}}